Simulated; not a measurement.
{"formula": "GdNpO4", "space_group": "P4/mmm", "property": "Mössbauer parameters", "of": {"nucleus": "237Np"}, "method": {"name": "r²SCAN", "program": "dft", "known_error": "In our tests its isomer shifts missed 6 measured ones by 6 mm/s on average, of a range of 92."}, "notes": ["The parameters are for atoms at rest. They are calculated with harder PAW data than usual. Velocities are for the γ ray of 59.54 keV. They are calculated without the U, on the structure and in the magnetic order that r²SCAN+U gave. The coupling is eQVzz, for the ground level's tabulated quadrupole moment Q of +3886 mb (Stone, IAEA, INDC(NDS)-0833, 2021).", "The isomer shift is against NpAl₂, from the density at the nucleus by a straight line that is fitted to the measured shifts of 6 sites. So few sites, of which only one is in a metal, make the known error itself unsure. The one of Np(VI) was missed by 16 mm/s when it was left out of the fit. We haven't compared this nucleus's calculated couplings with measured ones.", "Spin–orbit coupling is left out, which can move the gradients at and beside Gd and Np. In our tests it moved some heavy elements' by next to nothing, and Bi's in Bi₂Se₃ by over half.", "The gradients are those of the magnetic state, whose order, uneven filling of the orbitals or slight distortion can give a site a gradient or an asymmetry that the structure's symmetry forbids.", "The remaining notes are on the crystal's structure and ground state.", "The ground state's moments on neptunium are the spins alone, without the orbital moments that spin–orbit coupling brings. The real moments on neptunium, and their order, may be quite different, or they may vanish.", "With spin–orbit coupling a gap in r²SCAN+U is usually too narrow, so it needn't be nearer the real one than the gap without.", "r²SCAN+U can choose the wrong magnetic order, or give one to a crystal that really has none."], "caution": "The crystal's structure or ground state is in some doubt; see the notes after the results.", "values": {"sites": {"Np": {"isomer_shift_mm_per_s": -29, "quadrupole_coupling_mm_per_s": null}}}, "structure": {"cell": {"a": 3.78, "c": 5.404}, "sites": [["Gd", "1a", 0, 0, 0], ["Np", "1d", 0.5, 0.5, 0.5], ["O", "4i", 0, 0.5, 0.2655]], "relaxed_in": "r²SCAN+U (U = 1 eV on Np)", "starting_structure": "a calculated one, made by putting other elements into a structure from the Materials Project or the Crystallography Open Database and relaxing it with the learned potential PET-OMat"}, "ground_state": {"method": "r²SCAN+U", "program": "dft", "energy_above_hull_meV_per_atom": 7, "magnetic_order": "ferromagnetic"}, "notes_on_the_results": {"notes": ["At Np the calculation gives a quadrupole coupling eQVzz of −21.24 mm/s, from Vzz = −10.9 along c and η = 0, with Vzz in 10²¹ V/m².", "No quadrupole coupling is given as a value, since the f shell may be partly filled, and this calculation can't be relied on for which of its orbitals are filled.", "No hyperfine field is given, since at Np it usually comes mostly from the 5f electrons' orbital moment, which needs spin–orbit coupling.", "The remaining notes are on the crystal's structure and ground state.", "The electrons with a U may settle in several states, and this is the lowest that a search found in this cell."]}, "run_times": {"this_property": ["r²SCAN single point, 2 runs (6 atoms, spin-polarised): 6 s (108 k-points) and 16 s (490 k-points) on 4 vCPUs (AMD EPYC).", "r²SCAN single point with electric field gradients (6 atoms, 490 k-points, spin-polarised, 800 eV cutoff): 25 s on 4 vCPUs (AMD EPYC).", "Together these used 3.1 vCPU-minutes."]}}